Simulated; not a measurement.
{"film": "amorphous In–Zn oxide (In:Zn = 1:1)", "defect": "one added H", "series": "Added H atoms in amorphous In–Zn oxide (In:Zn = 1:1), from site to site", "method": "Plane-wave PAW DFT in our DFT code, at the one k-point (¼, ¼, ¼) and at the film's own fixed lattice. r²SCAN found the structures, with the middle of a smooth cutoff at 330 eV in the searches and then at 540 eV. HSE06, DD-PBE0 and HISS are single points at those structures, at 510 eV. DD-PBE0 has 1/ε∞ = 0.248 of exact exchange, by the film's calculated ε∞, and HISS is a double range-separated hybrid. An even number of electrons was relaxed without spin, and then tested for a lower magnetic state in r²SCAN, but in the hybrids only at saddles with a narrow gap. \"HSE06, relaxed\" is no single point, but has each structure converged again in HSE06. At each charge DFT relaxed starting structures about the site, and for a full shell that stayed there a learned potential proposed more. The lowest form at the site was taken, which needn't be the lowest in the cell. Where hops were searched, it then settled, step by step, into any lower minimum that it reaches with its electrons kept, either over less than 0.2 eV or, if that minimum is no hop away, by a way no higher than its lowest hop. Values are for the settled form unless they say otherwise. H was searched throughout one sphere, of radius 3.5 Å about an O, so its forms lie at different places. At +1 it's a hydroxyl. At −1 it was searched as H⁻ on metal, and separately as a hydroxyl beside two electrons that metals trap within 4.2 Å of the H, and a level takes the lower of those in each method unless it says otherwise. That second search mostly began by drawing two metals together as the O between them made way. It had no learned potential, hops or settling, so how fast its form arises is unknown, and charge 0 wasn't started from it. A hop moves an O or H by over 1.5 Å to another site, or changes what an H is bonded to. It keeps any trapped electrons at every minimum and saddle on its way, and in r²SCAN has a barrier back of at least 0.15 eV. Its barrier is r²SCAN's highest saddle over the start, with no zero-point energy or correction for images. Where it has several, those within 0.1 eV of that one were tested too, and some lower ones, as where its prefactor is large. Its rate adds the waiting time over any of them that lengthens the wait by a quarter or more in some method. An untested one may still be the slowest. A rate is along that one way, and counts no time in any minimum but the start. A hop's end may fall further. A single hop may be undone, so these aren't the activation energies of diffusion. Climbing-image nudged elastic bands (NEBs) ran towards the likeliest neighbouring minima. A saddle was sought at each hump, and any that converged was relaxed down both sides, until saddles, or NEBs with no hump, joined the two ends, or a few rounds had run. The lowest hops found are given, with each sort of end in turn. Rates are from harmonic transition-state theory with quantum modes and no thermal expansion, times Skodje and Truhlar's tunnelling factor for a parabolic barrier. A prefactor is one saddle's rate divided by exp(−barrier/kT), so it includes the zero-point energy, which the barrier leaves out. Every method's rate has r²SCAN's prefactor, in which any other mode within 15 cm⁻¹ of zero counts as 15. The modes are the whole cell's, at the lower cutoff. Structures and charges are r²SCAN's. In, Ga and Zn count as bonded to O within 2.65, 2.35 and 2.5 Å, and to H within 2.45, 2.2 and 2.25. A bond to O is broken or made if it passes that by 0.15 Å on both sides. Coordinates are in Å from the O, the vacant site, the H or the middle of two H.", "film's_making": "The film is modelled by 7 cubic, periodic and stoichiometric cells of 162 atoms, with no surface and no hydrogen of their own. A learned potential cooled each from a melt, at 10 K/ps from 1,900 to 700 K, at no pressure. 5 more of this film's cells were dropped for beginning to crystallise. r²SCAN relaxed the cells to zero pressure, though a cube keeps a shear stress of about 1 GPa, and aged them: it put a vacancy (neutral, and +2) or a proton at each O, or a hydride beside each metal atom, relaxed, undid that and relaxed again, and kept any form that was over 0.04 eV lower with no O–O or metal–metal bond. A wider search can still find lower ones. A sputtered or ALD film isn't made so, and its structure may differ.", "known_errors": "At 34 sites r²SCAN's search was repeated with twice the effort and another seed. Of their 50 lowest barriers, 37 stayed within 0.05 eV. The rest moved by a median of 24%, and three several-fold, mostly as the defect began in another form. At the full cutoff and with opposite finite differences, 12 hops' r²SCAN prefactors moved by 0.08 of a decade (root mean square; 20%), but the harmonic approximation itself wasn't tested. Converged again in cells eight times as large, in r²SCAN at the lower cutoff, 61 barriers moved by 0.10 eV (root mean square; 12% of their mean), and most where the defect rearranges the film widely. Nine more had saddles whose filled level lay over r²SCAN's conduction edge or within 0.3 eV of it, and at least four of those ionised. Even with their electrons kept at the defect, the nine fell by 25% on average (17% in HSE06 at those structures), and two by over 75%. At the same structures, 31 r²SCAN barriers differed in VASP by 0.05 eV (root mean square; 6%). Against the RPA at the same structures, 36 barriers of defects with H were on average 12% lower in r²SCAN, and 7 to 8% in HSE06 and DD-PBE0, while HISS's scattered by 12%. For 24 of bare vacancies, the root mean square difference was 5% in HSE06 and DD-PBE0, 10% in r²SCAN and 14% in HISS. ", "lab_check": "We found no measurement of single hops in a film, or of H⁻'s, so only H⁺'s long-range diffusion was tested. For H⁺ in crystalline In₂O₃, HSE06's diffusivity at 450 °C was 6 times the measured one, within our bar of 30 times, but its activation energy was 44% (0.21 eV) too high, which misses our bar of 25%. In amorphous InGaZnO₄, HSE06's diffusivity (a geometric mean of eight cells) was off from four measured ones by a factor of 12 (from the logarithms' root mean square), within the bar of 30, being about 12 times too low at 100 °C and 19 times too high at 400. Its activation energy was 54% (0.44 eV) over the slope through those four, which misses the bar of 25%, and the other methods' were 46 to 68% over. The search was widened after the first comparison, in which HSE06 had a factor of 14 and 61%. The four are from one study, by way of a later paper's figure, of films rich in H whose ratio we took to be 1:1:1, and don't lie on one line: deuterium's slope up to 200 °C is 0.89 eV, and H's from 300 °C is 1.29. In crystalline ZnO, where we set no bar as measured slopes disagree, HSE06's diffusivity at 300 °C was about 85 times two measured ones, which traps may lower. Models of films' anneals and transistors' drift that were built on like calculations have missed their tests against measurements.", "cell": {"atoms": "In36 Zn36 O90", "side_Å": 12.78, "film's_density_g/cm³": 6.32}, "site": "cell 6, site 82, an O that was chosen at random, apart from its cell's others", "charges": [{"charge": "+1", "start": {"hydrogen_is": "a hydroxyl", "hydrogen": [{"nearest_O_Å": 1.013, "next_O_Å": 1.52, "between_those_O_Å": 2.53, "nearest_O's_metals": "In at 2.08 Å (5 O), In at 2.32 Å (6 O), In at 2.39 Å (6 O)", "Bader_charge_e": 0.63}]}, "search": "17 relaxations at neighbouring places, 35 NEBs and 51 saddles", "hops": [{"hop": "the proton moves to another O", "saddles_on_the_way": 1, "H_moves_Å": [1.25], "film's_change": {"furthest_move": "In by 1.04 Å", "move_over_0.5_Å": "2 In, 4 O and 3 Zn", "bonds_broken": "2 In–O and 2 Zn–O", "bonds_made": "2 In–O and 3 Zn–O"}, "saddle": {"its_unstable_mode_moves_most": "H", "hydrogen": [{"nearest_O_Å": 0.981, "next_O_Å": 1.91, "between_those_O_Å": 2.58, "nearest_O's_metals": "Zn at 2.02 Å (4 O), In at 2.14 Å (5 O), In at 2.20 Å (6 O)", "Bader_charge_e": 0.63}], "atoms_within_3.5_Å_of_the_moving_H_xyz": "H 0.00 0.00 0.00; O 0.31 0.68 0.64; O -0.58 0.41 -1.77; Zn 1.82 1.41 -0.49; O -1.26 -2.15 -0.14; In -1.23 2.15 0.49; In 0.14 0.19 2.77; O 2.50 -0.71 -1.02; In -2.38 -0.84 -1.36; O -2.93 0.84 -0.02; In 1.00 -0.19 -2.91; O 0.75 -1.89 2.44; O -1.85 -0.54 2.61", "imaginary_wavenumber_cm⁻¹": 46}, "end": {"hydrogen_is": "a hydroxyl", "hydrogen": [{"nearest_O_Å": 0.982, "next_O_Å": 2.11, "between_those_O_Å": 3.05, "nearest_O's_metals": "Zn at 2.06 Å (4 O), In at 2.14 Å (6 O), In at 2.17 Å (6 O)", "Bader_charge_e": 0.62}]}, "end_over_the_start_eV": {"r²SCAN": 0.37, "HSE06": 0.35, "DD-PBE0": 0.35, "HISS": 0.41, "HSE06, relaxed": 0.38}, "barrier_eV": {"r²SCAN": 0.52, "HSE06": 0.56, "DD-PBE0": 0.56, "HISS": 0.62, "HSE06, relaxed": 0.58}, "barrier's_range_across_methods": {"eV": 0.1, "percent_of_their_mean": 17}, "zero-point_change_eV": -0.04, "rates": {"100 °C": {"prefactor_THz": 27.0, "log10_of_the_rate_per_second": {"r²SCAN": 6.3, "HSE06": 5.9, "DD-PBE0": 5.9, "HISS": 5.0, "HSE06, relaxed": 5.6}, "range_in_decades": 1.3, "H's_rate_over_D's": 0.9}, "250 °C": {"prefactor_THz": 26.0, "log10_of_the_rate_per_second": {"r²SCAN": 8.4, "HSE06": 8.1, "DD-PBE0": 8.1, "HISS": 7.4, "HSE06, relaxed": 7.8}, "range_in_decades": 0.9, "H's_rate_over_D's": 0.9}, "400 °C": {"prefactor_THz": 27.0, "log10_of_the_rate_per_second": {"r²SCAN": 9.5, "HSE06": 9.3, "DD-PBE0": 9.3, "HISS": 8.8, "HSE06, relaxed": 9.1}, "range_in_decades": 0.7, "H's_rate_over_D's": 0.9}}}, {"hop": "the proton moves to another O", "saddles_on_the_way": 2, "H_moves_Å": [2.49], "film's_change": {"furthest_move": "In by 0.91 Å", "move_over_0.5_Å": "2 In, 4 O and 2 Zn", "bonds_broken": "3 In–O and 2 Zn–O", "bonds_made": "1 In–O and 2 Zn–O"}, "saddle": {"its_unstable_mode_moves_most": "H", "hydrogen": [{"nearest_O_Å": 1.219, "next_O_Å": 1.3, "between_those_O_Å": 2.5, "nearest_O's_metals": "Zn at 1.97 Å (4 O), In at 2.15 Å (5 O), In at 2.18 Å (6 O)", "Bader_charge_e": 0.62}], "atoms_within_3.5_Å_of_the_moving_H_xyz": "H 0.00 0.00 0.00; O -0.68 0.80 0.62; O 0.90 -0.61 -0.70; Zn 0.43 2.40 0.37; Zn 2.55 0.01 0.17; In -0.33 0.04 -2.72; O -2.05 0.62 -1.79; In -1.09 0.33 2.71; O 2.22 1.94 0.53; In -2.37 1.90 -0.09; O -0.54 -1.77 2.42; O 1.04 0.67 3.07; In 1.51 -2.62 -1.48; O -2.70 -2.08 -0.19; Zn 1.56 -1.37 2.74", "imaginary_wavenumber_cm⁻¹": 1189}, "end": {"hydrogen_is": "a hydroxyl", "hydrogen": [{"nearest_O_Å": 0.972, "next_O_Å": 2.34, "between_those_O_Å": 3.08, "nearest_O's_metals": "Zn at 1.98 Å (4 O), In at 2.17 Å (5 O)", "Bader_charge_e": 0.59}]}, "end_over_the_start_eV": {"r²SCAN": 0.27, "HSE06": 0.18, "DD-PBE0": 0.18, "HISS": 0.11, "HSE06, relaxed": 0.2}, "barrier_eV": {"r²SCAN": 0.86, "HSE06": 0.87, "DD-PBE0": 0.88, "HISS": 0.96, "HSE06, relaxed": 0.91}, "barrier's_range_across_methods": {"eV": 0.11, "percent_of_their_mean": 12}, "zero-point_change_eV": -0.14, "rates": {"100 °C": {"prefactor_THz": 1300.0, "log10_of_the_rate_per_second": {"r²SCAN": 3.5, "HSE06": 3.3, "DD-PBE0": 3.2, "HISS": 2.1, "HSE06, relaxed": 2.9}, "range_in_decades": 1.4, "H's_rate_over_D's": 6.0}, "250 °C": {"prefactor_THz": 280.0, "log10_of_the_rate_per_second": {"r²SCAN": 6.2, "HSE06": 6.0, "DD-PBE0": 6.0, "HISS": 5.1, "HSE06, relaxed": 5.7}, "range_in_decades": 1.0, "H's_rate_over_D's": 3.1}, "400 °C": {"prefactor_THz": 140.0, "log10_of_the_rate_per_second": {"r²SCAN": 7.7, "HSE06": 7.6, "DD-PBE0": 7.6, "HISS": 6.9, "HSE06, relaxed": 7.4}, "range_in_decades": 0.8, "H's_rate_over_D's": 2.3}}}, {"hop": "the proton moves to another O", "saddles_on_the_way": 1, "H_moves_Å": [1.72], "film's_change": {"furthest_move": "In by 0.98 Å", "move_over_0.5_Å": "2 In, 4 O and 3 Zn", "bonds_broken": "2 In–O and 2 Zn–O", "bonds_made": "2 In–O and 3 Zn–O"}, "saddle": {"its_unstable_mode_moves_most": "H", "hydrogen": [{"nearest_O_Å": 1.23, "next_O_Å": 1.26, "between_those_O_Å": 2.4, "nearest_O's_metals": "In at 2.20 Å (5 O), In at 2.21 Å (6 O), In at 2.26 Å (6 O)", "Bader_charge_e": 0.6}], "atoms_within_3.5_Å_of_the_moving_H_xyz": "H 0.00 0.00 0.00; O -0.51 -1.04 0.42; O 0.02 0.94 -0.83; In -2.04 -0.07 -0.87; In 0.35 -2.22 -1.24; O 1.05 1.87 1.42; In 1.76 0.78 -1.95; In -0.59 2.66 0.60; O -2.46 1.61 0.49; O -1.38 -1.60 -2.28; In -0.75 -1.55 2.60; O 1.77 -1.25 -2.46; O 3.29 0.02 -0.53; O 1.37 -0.91 3.04; O -1.21 0.46 3.21", "imaginary_wavenumber_cm⁻¹": 1190}, "end": {"hydrogen_is": "a hydroxyl", "hydrogen": [{"nearest_O_Å": 0.995, "next_O_Å": 1.91, "between_those_O_Å": 2.87, "nearest_O's_metals": "In at 2.23 Å (6 O), In at 2.29 Å (5 O), In at 2.35 Å (6 O)", "Bader_charge_e": 0.62}]}, "end_over_the_start_eV": {"r²SCAN": 0.46, "HSE06": 0.42, "DD-PBE0": 0.43, "HISS": 0.47, "HSE06, relaxed": 0.45}, "barrier_eV": {"r²SCAN": 1.18, "HSE06": 1.1, "DD-PBE0": 1.11, "HISS": 1.14, "HSE06, relaxed": 1.11}, "barrier's_range_across_methods": {"eV": 0.08, "percent_of_their_mean": 7}, "zero-point_change_eV": -0.11, "rates": {"100 °C": {"prefactor_THz": 1700.0, "log10_of_the_rate_per_second": {"r²SCAN": -0.7, "HSE06": 0.4, "DD-PBE0": 0.2, "HISS": -0.2, "HSE06, relaxed": 0.2}, "range_in_decades": 1.1, "H's_rate_over_D's": 5.4}, "250 °C": {"prefactor_THz": 440.0, "log10_of_the_rate_per_second": {"r²SCAN": 3.3, "HSE06": 4.0, "DD-PBE0": 3.9, "HISS": 3.6, "HSE06, relaxed": 3.9}, "range_in_decades": 0.8, "H's_rate_over_D's": 2.9}, "400 °C": {"prefactor_THz": 240.0, "log10_of_the_rate_per_second": {"r²SCAN": 5.6, "HSE06": 6.2, "DD-PBE0": 6.1, "HISS": 5.8, "HSE06, relaxed": 6.0}, "range_in_decades": 0.6, "H's_rate_over_D's": 2.2}}}]}, {"charge": "−1", "start": {"hydrogen_is": "H on metal", "hydrogen": [{"nearest_O_Å": 2.574, "its_metals": "Zn at 1.64 Å (3 O), In at 1.93 Å (5 O), Zn at 2.19 Å (4 O)", "Bader_charge_e": -0.44}]}, "search": "22 relaxations at neighbouring places, 18 NEBs and 24 saddles", "ionising": "It can give electrons to the conduction band, as it becomes a hydroxyl. In r²SCAN the lowest such way found has its top 1.04 eV over the start. That is only an upper bound, and has no rate, since the band lies well over its true edge at this k-point. That way is lower than any hop that was found at this charge, so in r²SCAN it would probably ionise first.", "hops": [{"hop": "from H on metal to a hydroxyl", "saddles_on_the_way": 1, "H_moves_Å": [2.07], "film's_change": {"furthest_move": "O by 1.05 Å", "move_over_0.5_Å": "1 O", "bonds_broken": "1 In–O", "bonds_made": "1 In–O and 2 Zn–O"}, "saddle": {"its_unstable_mode_moves_most": "H", "hydrogen": [{"nearest_O_Å": 1.511, "its_metals": "Zn at 1.92 Å (3 O), In at 1.95 Å (4 O)", "Bader_charge_e": -0.05}], "atoms_within_3.5_Å_of_the_moving_H_xyz": "H 0.00 0.00 0.00; O -0.58 1.27 0.59; Zn 0.57 -1.75 0.54; In 1.28 0.07 -1.47; O 1.27 -0.87 2.13; O -0.33 1.01 -2.51; In 0.17 0.91 2.58; O -2.37 -0.93 -1.02; In -0.89 2.60 -1.04; Zn -2.56 1.18 1.12; O -1.08 -2.68 1.13; O 3.07 -0.44 -0.11; Zn -1.63 -2.71 -0.80; O -1.76 -0.02 2.75", "imaginary_wavenumber_cm⁻¹": 1159}, "end": {"hydrogen_is": "a hydroxyl", "hydrogen": [{"nearest_O_Å": 0.98, "next_O_Å": 2.28, "between_those_O_Å": 3.12, "nearest_O's_metals": "Zn at 2.16 Å (5 O), In at 2.18 Å (6 O), In at 2.24 Å (6 O)", "Bader_charge_e": 0.57}], "trapped_electrons": {"of_the_highest_filled_level": "In with 4 O has 17% (and gains 0.63 e), Zn with 3 O has 13% (and gains 0.32 e)", "closest_of_those_metals": "In–Zn at 2.74 Å, against 3.71 in the perfect film"}}, "end_over_the_start_eV": {"r²SCAN": 0.16, "HSE06": 0.09, "DD-PBE0": 0.11, "HISS": 0.32, "HSE06, relaxed": 0.04}, "barrier_eV": {"r²SCAN": 1.11, "HSE06": 1.09, "DD-PBE0": 1.1, "HISS": 1.31, "HSE06, relaxed": 1.08}, "barrier's_range_across_methods": {"eV": 0.24, "percent_of_their_mean": 21}, "zero-point_change_eV": -0.1, "rates": {"100 °C": {"prefactor_THz": 1400.0, "log10_of_the_rate_per_second": {"HSE06": 0.4, "DD-PBE0": 0.3, "HISS": -2.5, "HSE06, relaxed": 0.6}, "range_in_decades": 3.2, "H's_rate_over_D's": 3.5}, "250 °C": {"prefactor_THz": 520.0, "log10_of_the_rate_per_second": {"HSE06": 4.2, "DD-PBE0": 4.1, "HISS": 2.1, "HSE06, relaxed": 4.4}, "range_in_decades": 2.3, "H's_rate_over_D's": 2.2}, "400 °C": {"prefactor_THz": 350.0, "log10_of_the_rate_per_second": {"HSE06": 6.4, "DD-PBE0": 6.3, "HISS": 4.7, "HSE06, relaxed": 6.5}, "range_in_decades": 1.8, "H's_rate_over_D's": 1.8}}, "notes": ["At the saddle, in r²SCAN, the highest filled level lies over the conduction edge or within 0.3 eV of it, so in a larger cell the band may take its electrons.", "At the end, in r²SCAN and HSE06, the highest filled level lies over the conduction edge or within 0.3 eV of it, so in a larger cell the band may take its electrons."]}, {"hop": "H moves among the metals", "saddles_on_the_way": 1, "H_moves_Å": [3.45], "film's_change": {"furthest_move": "O by 1.16 Å", "move_over_0.5_Å": "3 O, 4 Zn and 2 In", "bonds_broken": "1 In–O and 4 Zn–O", "bonds_made": "2 In–O and 8 Zn–O"}, "saddle": {"its_unstable_mode_moves_most": "H", "hydrogen": [{"nearest_O_Å": 2.169, "its_metals": "In at 1.71 Å (4 O)", "Bader_charge_e": -0.31}], "atoms_within_3.5_Å_of_the_moving_H_xyz": "H 0.00 0.00 0.00; In 0.71 -0.33 -1.52; O -1.64 1.11 0.87; O 0.52 -1.42 2.10; In -0.58 0.36 2.53; O 2.47 -1.05 -0.17; In -1.67 1.93 -1.01; O -1.07 0.41 -2.52; Zn 2.30 -0.57 1.69; Zn 0.06 -2.96 1.07; O 1.62 1.02 2.84; O 2.19 0.75 -2.58; O 0.17 3.24 -1.30", "imaginary_wavenumber_cm⁻¹": 231}, "end": {"hydrogen_is": "H on metal", "hydrogen": [{"nearest_O_Å": 2.455, "its_metals": "In at 1.79 Å (4 O), In at 2.19 Å (4 O)", "Bader_charge_e": -0.41}]}, "end_over_the_start_eV": {"r²SCAN": 0.88, "HSE06": 0.89, "DD-PBE0": 0.89, "HISS": 1.01, "HSE06, relaxed": 0.89}, "barrier_eV": {"r²SCAN": 1.19, "HSE06": 1.13, "DD-PBE0": 1.13, "HISS": 1.14, "HSE06, relaxed": 1.13}, "barrier's_range_across_methods": {"eV": 0.06, "percent_of_their_mean": 6}, "zero-point_change_eV": -0.05, "rates": {"100 °C": {"prefactor_THz": 190.0, "log10_of_the_rate_per_second": {"r²SCAN": -1.8, "HSE06": -1.0, "DD-PBE0": -1.0, "HISS": -1.2, "HSE06, relaxed": -0.9}, "range_in_decades": 0.9, "H's_rate_over_D's": 1.5}, "250 °C": {"prefactor_THz": 170.0, "log10_of_the_rate_per_second": {"r²SCAN": 2.8, "HSE06": 3.4, "DD-PBE0": 3.3, "HISS": 3.2, "HSE06, relaxed": 3.4}, "range_in_decades": 0.6, "H's_rate_over_D's": 1.4}, "400 °C": {"prefactor_THz": 170.0, "log10_of_the_rate_per_second": {"r²SCAN": 5.3, "HSE06": 5.8, "DD-PBE0": 5.8, "HISS": 5.7, "HSE06, relaxed": 5.8}, "range_in_decades": 0.5, "H's_rate_over_D's": 1.4}}}], "notes": ["The search also has a saddle that r²SCAN converged from a structure to which HSE06 had carried a higher one."]}], "note_on_the_runs": "A run of rough relaxations has up to four, with the time of all and the steps of the longest.", "run_times": ["rough r²SCAN relaxations of a search, in our DFT code, 10 runs (163 atoms): 100 to 455 s each on 8 vCPUs (AMD EPYC, Intel Xeon).", "rough r²SCAN bands, with their saddles and descents, in our DFT code, 53 runs (163 atoms): 109 to 3,912 s each on 8 vCPUs (AMD EPYC, Intel Xeon).", "r²SCAN saddle search and single point, in our DFT code, 7 runs (163 atoms): 175 to 454 s each on 8 vCPUs (AMD EPYC, AMD EPYC 9755, Intel Xeon).", "single points in HSE06, DD-PBE0, HISS, with the search for lower states, in our DFT code, 7 runs (163 atoms): 37 to 45 s each on one H100.", "HSE06 saddle search and single point, in our DFT code, 4 runs (163 atoms): 29 to 38 s each on one H100.", "r²SCAN relaxation and single point, in our DFT code, 5 runs (163 atoms): 148 to 396 s each on 8 vCPUs (AMD EPYC, AMD EPYC 9755, Intel Xeon).", "HSE06 relaxation and single point, in our DFT code, 3 runs (163 atoms): 21 to 23 s each on one H100.", "the whole cell's rough r²SCAN force constants, by finite differences, in our DFT code, 6 runs (163 atoms): 172 to 240 s each on one H100.", "single points in HSE06, DD-PBE0, HISS, with the search for lower states, in our DFT code, 3 runs (163 atoms): 36 to 40 s each on one H200.", "HSE06 relaxation and single point, in our DFT code, 2 runs (163 atoms): 19 s each on one H200.", "rough r²SCAN relaxations of a search, in our DFT code (163 atoms): 219 s on 4 vCPUs (Intel Xeon).", "HSE06 saddle search and single point, in our DFT code, 2 runs (163 atoms): 27 to 68 s each on one H200.", "a rough r²SCAN saddle and its descents, in our DFT code (163 atoms): 3,280 s on 4 vCPUs (Intel Xeon).", "the whole cell's rough r²SCAN force constants, by finite differences, in our DFT code, 2 runs (163 atoms): 168 to 199 s each on one H200.", "single points in r²SCAN, HSE06, DD-PBE0, HISS, with the search for lower states, in our DFT code, 2 runs (163 atoms): 41 to 54 s each on one H100."]}